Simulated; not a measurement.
{"what": "the In 3d, Al 2p and O 1s XPS lines at a defect", "defect": "a vacancy of O", "place": "0.1 Å into the amorphous Al₂O₃ from interface 1, bixbyite In₂O₃(001) under amorphous Al₂O₃", "stack": "amorphous Al₂O₃ on bixbyite In₂O₃(001)", "series": ["XPS lines: the O vacancy in a stack of amorphous Al₂O₃ on bixbyite In₂O₃(001), by its depth at interface 1, bixbyite In₂O₃(001) under amorphous Al₂O₃"], "model": "The clean cell has 230 atoms and is 10.2 × 10.2 Å in the plane. It repeats 15 Å of bixbyite In₂O₃ and 12 Å of amorphous Al₂O₃, with no vacuum. The periodic stack has 15 Å of bixbyite In₂O₃(001), at its own lattice, and 12 Å of amorphous Al₂O₃, with two abrupt interfaces and no hydrogen. The glass was melted and quenched between the crystal's faces, with springs to keep the crystal whole, on the learned potential NEP89, and then annealed on the learned potential PET-MAD, while a restraint kept the layers from polarising along the normal. This one was chosen from 8 that r²SCAN relaxed, by their energies, gaps, built-in fields and odd coordinations. r²SCAN aged it by keeping whichever of 140 local disturbances lowered it, and relaxed its atoms and its period. It is one model of many possible local structures. The disorder of so small a cell leaves a built-in field of about 0.5 V/nm in the film, in HSE06, which shifts its levels with depth.", "method": "XPS binding energies by ΔSCF in VASP 6.6.1, with plane waves to 420 eV and PAW potentials, in the screened hybrid HSE06, the meta-GGA r²SCAN and the GGA PBEsol, each self-consistent. A binding energy is the total energy with one core electron taken from one atom, less the ground state's, with the atoms held. The valence electrons relax about the hole. The hole is spherical and has no spin, and the other core electrons are frozen, so there are no multiplets, spin–orbit splittings, satellites or widths. The structures were relaxed beforehand in our DFT code's HSE06. The runs have the one k-point (¼, ¼, ¼). The electron leaves the cell, and the hole's periodic images are removed by this study's own solution of Komsa and Pasquarello's model, with the layers' calculated optical permittivities. That leaves a lone hole at its nearest interface, with the thick layer on each side going on for ever, and with any layer of under 8.5 Å between them as it is. No layer has free carriers. The defect has the lowest form that a search found near its site, from starts that were built by rule or proposed by learned potentials. It's named as it was built, and its bonds show what it became. Only a few of the added and near atoms have a hole. Most near ones were picked for a bond to an added atom or for the largest change of their potential in our DFT code, so they aren't typical. Each charge has the spin that a search for lower electronic states found in our DFT code, and keeps it with the hole. Of the charges that stayed at the defect, those given are up to three that HSE06 has lowest as the Fermi level crosses the upper half of the gap of bixbyite In₂O₃, with the one at its top, and the neutral one of a bare O vacancy. None under −4 was tried, and those over +4 only for some impurities and added protons. The defect's own images are removed by that model too, with static permittivities, and its cell is lined up with the clean stack at the far atoms. The PAW files are Al_GW, In_d and O. VASP's warning from BRMIX comes once, as a charged cell's run starts from neutral atoms' densities, and is harmless there. Where mixing didn't settle, a run went on by direct minimisation, and any error from FEXCP is that first try's.", "known_errors": "Against measurements, this study's HSE06 values (r²SCAN's at metals) were off on average by 0.32 eV (28.4%) in 55 shifts of atoms at interfaces or defects (with the right sign in 50 of the 51 of 0.3 eV or more), 0.33 eV (12.1%) in 16 shifts between layers (with the right sign in 16 of the 16 of 0.3 eV or more) and 0.42 eV (42% of a typical shift of 1 eV) in 38 lines counted from another element's or from a metal's Fermi level. Our marks are 25% with nine right signs in ten for each of the first two groups, and 0.5 eV for the third. By those, the first misses. Without GeO₂'s values, whose miss led us to change Ge's PAW file, the first group was 0.29 eV (26.6%) off, and the first misses. 49 more measured values have no calculated one. A measured peak's assignment to a bonding is itself often inferred, and some were measured on another shell, as Ga's and Ge's 3d. Of the shifts in the first two groups, In's 2 were 0.20 eV (41%) off, too small; O's 12 were 0.50 eV (32.1%) off. As a test of the frozen core, HSE06's shifts between gas molecules were set against all-electron ΔSCF in PySCF: In 3d was, in one shift, within 0.01 eV (1%); Al 2p was, on average over 2 shifts, 0.15 eV (12%) off; O 1s was, on average over 15 shifts, 0.02 eV (1%) off. In r²SCAN, a cell of twice the area moved six shifts in three clean stacks by up to 0.04 eV (4% of a shift of 1 eV), and a 4 × 4 mesh of k-points by up to 0.01. A shift between two layers includes this model's interface dipole. Its error can only be judged from the band offsets, which have the functional's own error too. Over this study's defects the size checks average 0.02, 0.03 and 0.07 eV at charges 0, ±1 and ±2 (about 9, 3 and 6% of the initial-state changes), though far-reaching forms have none. At ±3 and ±4, where few have one, the correction for the defect's images averages 0.4 eV (25%). No higher charge has one, so those are the least sure. ", "notes": ["With the defect in charge +2, 15 bonds beyond the defect's own atoms have formed or broken, so the changes include a rearrangement of the stack.", "With the defect in charge 0, 15 bonds beyond the defect's own atoms have formed or broken, so the changes include a rearrangement of the stack.", "No value is given where the hole pulls an empty level under the filled ones, and draws electrons into it, which sudden photoemission need not do. That is so in HSE06, r²SCAN and PBEsol for In45 in charge +2.", "No value is given where the far atoms' levels don't move as a lone hole would move them, so that its images can't be removed. That is so in PBEsol for O194 in charge +2 and O190 in charge +2."], "conventions": "A shift is positive where the binding energy is higher, and counts from a layer's mean line in the clean stack: In 3d and O 1s from that of the bixbyite In₂O₃ and Al 2p from that of the amorphous Al₂O₃. A mean line is that of the layer's regular inner atoms, with their mean initial state and the mean screening of up to three of them. A shift's initial-state part is that of the core's Kohn–Sham level in the ground state, and its final-state part is the rest, which comes from how the hole is screened. Each binding energy is calculated as a difference from the same line in a gas, and put on an absolute scale by the measured Al 2p at 79.33 eV in Al(C₅H₇O₂)₃ (as given in Schaaf, Lawrence Berkeley Laboratory preprint LBL-4176, 1975, on an old scale that is probably about 0.2 eV low) and O 1s at 539.9 eV in H₂O (as given in Huang, J. Chem. Theory Comput., 20, 7990, 2024). A shift uses no measured value. The valence edge of bixbyite In₂O₃ is its bulk's, at the layer's middle in the clean stack, in each functional's own bands, and a crystal's includes spin–orbit coupling. Its distance from this cell's last filled level is our DFT code's, with r²SCAN's for PBEsol. A measurement from the Fermi level is higher by that level's height over the edge. An IAO charge is an atom's charge in our DFT code's intrinsic atomic orbitals, in HSE06, without the hole. Atoms keep their numbers in the clean stack. A depth counts from the plane that divides two layers, which an interface's own atoms can lie on either side of. Interface 1 is bixbyite In₂O₃(001) under amorphous Al₂O₃. Interface 2 is bixbyite In₂O₃(001) over amorphous Al₂O₃. Added atoms follow the last. A change is an atom's binding energy with the defect, less its own in the clean stack. Places in Å count from the defect's centre, with z across the layers.", "mean_lines_of_the_clean_stack": [{"line": "In 3d", "layer": "bixbyite In₂O₃", "inner_atoms": 32, "of_which_a_hole_counts_in_the_mean": 3, "shift_eV": "the zero", "In 3d binding energy from the valence edge of bixbyite In₂O₃, less that of gaseous InCl₃ from the vacuum, eV": {"HSE06": -11.67, "r²SCAN": -11.04, "PBEsol": -10.78}, "standard_deviation_of_their_initial_state_shifts_in_PBEsol_eV": 0.08, "slope_of_the_layer's_initial_state_shifts_along_z_in_PBEsol_eV_per_nm": -0.09, "part of the line that is screening by the other layers, in the continuum model, eV": 0.03}, {"line": "O 1s", "layer": "bixbyite In₂O₃", "inner_atoms": 36, "of_which_a_hole_counts_in_the_mean": 3, "shift_eV": "the zero", "O 1s binding energy from the valence edge of bixbyite In₂O₃, eV": {"HSE06": 527.18, "r²SCAN": 527.84, "PBEsol": 528.2}, "standard_deviation_of_their_initial_state_shifts_in_PBEsol_eV": 0.05, "slope_of_the_layer's_initial_state_shifts_along_z_in_PBEsol_eV_per_nm": -0.09, "part of the line that is screening by the other layers, in the continuum model, eV": 0.02}, {"line": "Al 2p", "layer": "amorphous Al₂O₃", "inner_atoms": 26, "of_which_a_hole_counts_in_the_mean": 3, "shift_eV": "the zero", "Al 2p binding energy from the valence edge of bixbyite In₂O₃, eV": {"HSE06": 71.86, "r²SCAN": 72.52, "PBEsol": 72.75}, "standard_deviation_of_their_initial_state_shifts_in_PBEsol_eV": 0.36, "slope_of_the_layer's_initial_state_shifts_along_z_in_PBEsol_eV_per_nm": -0.27, "part of the line that is screening by the other layers, in the continuum model, eV": -0.06}, {"line": "O 1s", "layer": "amorphous Al₂O₃", "inner_atoms": 31, "of_which_a_hole_counts_in_the_mean": 3, "shift_eV": {"HSE06": 1.03, "r²SCAN": 1.11, "PBEsol": 1.05}, "O 1s binding energy from the valence edge of bixbyite In₂O₃, eV": {"HSE06": 528.22, "r²SCAN": 528.95, "PBEsol": 529.25}, "standard_deviation_of_their_initial_state_shifts_in_PBEsol_eV": 0.43, "slope_of_the_layer's_initial_state_shifts_along_z_in_PBEsol_eV_per_nm": -0.27, "part of the line that is screening by the other layers, in the continuum model, eV": -0.06}], "the_same_atoms_in_the_clean_stack": [{"atom": "In45", "place": "1.2 Å into the bixbyite In₂O₃ from interface 1", "bonds_angstrom": {"O194": 2.097, "O104": 2.142, "O97": 2.176, "O190": 2.193, "O86": 2.28, "O118": 2.333}, "iao_charge": 1.28, "In 3d shift, eV": {"HSE06": 0.28, "r²SCAN": 0.28, "PBEsol": 0.26}, "parts_of_PBEsol's_shift_eV": {"initial_state": 0.15, "final_state": 0.11}}, {"atom": "Al130", "place": "0.8 Å into the amorphous Al₂O₃ from interface 1", "bonds_angstrom": {"O190": 1.737, "O176": 1.771, "O113": 1.773, "O118": 1.801}, "iao_charge": 1.33, "Al 2p shift, eV": {"HSE06": -0.24, "r²SCAN": -0.26, "PBEsol": -0.26}, "parts_of_PBEsol's_shift_eV": {"initial_state": -0.13, "final_state": -0.13}}, {"atom": "O194", "place": "0.2 Å into the bixbyite In₂O₃ from interface 1", "bonds_angstrom": {"Al121": 1.794, "In42": 2.066, "In45": 2.097}, "bond_angles_degrees": [99, 109, 150], "iao_charge": -0.85, "O 1s shift, eV": {"HSE06": -0.07, "r²SCAN": -0.04, "PBEsol": -0.04}, "parts_of_PBEsol's_shift_eV": {"initial_state": -0.6, "final_state": 0.56}}, {"atom": "O190", "place": "0.2 Å into the amorphous Al₂O₃ from interface 1", "bonds_angstrom": {"Al130": 1.737, "Al151": 1.746, "In45": 2.193}, "bond_angles_degrees": [104, 121, 127], "iao_charge": -0.9, "O 1s shift, eV": {"HSE06": 0.39, "r²SCAN": 0.43, "PBEsol": 0.38}, "parts_of_PBEsol's_shift_eV": {"initial_state": -0.7, "final_state": 1.08}}], "with_the_defect": [{"charge": "+2", "net_spin_moment_mu_B": 0, "Fermi levels at which our DFT code's HSE06 has it lowest of the charges that stayed at the defect, in eV over the valence edge of bixbyite In₂O₃ where that layer comes nearest, in a gap of 2.6 eV": [0.0, 2.6], "place": "0.1 Å into the amorphous Al₂O₃ from interface 1", "new_bonds_angstrom": {"In46–O117": 2.32, "O116–Al160": 1.78, "Al127–O180": 1.86, "Al127–O194": 1.82, "Al130–O219": 1.75, "Al133–O230": 1.82, "Al139–O204": 2.03, "Al156–O203": 1.89, "Al164–O221": 1.84}, "broken_bonds_angstrom": {"In42–O117": 2.74, "In45–O194": 2.87, "O116–Al127": 3.64, "Al121–O188": 3.56, "Al128–O204": 2.9, "Al133–O196": 3.07, "Al133–O221": 3.1, "Al156–O180": 3.64, "Al160–O219": 3.3, "Al161–O230": 2.45, "Al164–O203": 2.73}, "atoms_with_a_hole": [{"atom": "In45", "which": "2.5 Å from the defect's centre", "place": "1.3 Å into the bixbyite In₂O₃ from interface 1", "bonds_angstrom": {"O190": 2.069, "O97": 2.074, "O104": 2.075, "O86": 2.083}, "iao_charge": 1.29}, {"atom": "Al130", "which": "1.7 Å from the defect's centre", "place": "0.9 Å into the amorphous Al₂O₃ from interface 1", "bonds_angstrom": {"O219": 1.75, "O176": 1.765, "O190": 1.773, "O113": 1.784}, "iao_charge": 1.33, "Al 2p shift, eV": {"HSE06": 0.27, "r²SCAN": 0.21, "PBEsol": 0.16}, "parts_of_PBEsol's_shift_eV": {"initial_state": 0.34, "final_state": -0.18}, "change_eV": {"HSE06": 0.51, "r²SCAN": 0.47, "PBEsol": 0.41}, "parts_of_PBEsol's_change_eV": {"initial_state": 0.47, "final_state": -0.06}}, {"atom": "O194", "which": "3.5 Å from the defect's centre", "place": "0.1 Å into the amorphous Al₂O₃ from interface 1", "bonds_angstrom": {"Al121": 1.804, "Al127": 1.819, "In42": 2.078}, "bond_angles_degrees": [91, 101, 136], "iao_charge": -0.88, "O 1s shift, eV": {"HSE06": 1.76, "r²SCAN": 1.73}, "change_eV": {"HSE06": 1.83, "r²SCAN": 1.78}}, {"atom": "O190", "which": "2.1 Å from the defect's centre", "place": "0.2 Å into the amorphous Al₂O₃ from interface 1", "bonds_angstrom": {"Al130": 1.773, "Al151": 1.802, "In45": 2.069}, "bond_angles_degrees": [110, 124, 126], "iao_charge": -0.85, "O 1s shift, eV": {"HSE06": 1.83, "r²SCAN": 1.78}, "change_eV": {"HSE06": 1.44, "r²SCAN": 1.35}}], "near_atoms_angstrom": {"O219": [1.47, 0.01, 0.01], "Al130": [0.72, -1.37, 0.79], "O190": [-0.87, -1.87, 0.16], "In47": [0.97, 1.82, -0.93], "In45": [-1.85, -0.9, -1.39], "O188": [-1.5, 0.08, 2.02], "O216": [-0.83, 2.39, 0.09], "Al127": [-1.89, 1.5, 1.15], "O104": [-0.32, -1.75, -2.5], "O176": [0.86, -1.51, 2.54], "O113": [1.85, -2.59, 0.13], "O116": [1.49, 1.39, 2.48], "O98": [2.01, 0.71, -2.48], "In43": [3.09, -0.74, -1.26], "O194": [-3.31, 1.09, 0.08], "Al151": [-1.96, -3.09, 0.91], "O86": [-2.57, 0.53, -2.72]}, "PBEsol's initial-state changes of the near atoms' lines, with no hole, eV": {"O219 1s": 1.03, "Al130 2p": 0.47, "O190 1s": 1.53, "In47 3d": 0.81, "In45 3d": 1.41, "O188 1s": -0.55, "O216 1s": 1.0, "Al127 2p": 0.24, "O104 1s": 0.74, "O176 1s": 0.34, "O113 1s": 0.14, "O116 1s": 0.55, "O98 1s": 0.61, "In43 3d": 0.66, "O194 1s": 1.35, "Al151 2p": 1.07, "O86 1s": 1.38}}, {"charge": "0", "net_spin_moment_mu_B": 0, "Fermi levels at which our DFT code's HSE06 has it lowest of the charges that stayed at the defect, in eV over the valence edge of bixbyite In₂O₃ where that layer comes nearest, in a gap of 2.6 eV": "none", "place": "0.1 Å into the amorphous Al₂O₃ from interface 1", "new_bonds_angstrom": {"In45–In47": 3.05, "In46–O117": 2.28, "O116–Al160": 1.84, "Al127–O180": 1.91, "Al127–O194": 1.79, "Al130–O219": 1.84, "Al133–O230": 1.83, "Al139–O204": 2.06, "Al156–O203": 1.86, "Al164–O221": 1.84}, "broken_bonds_angstrom": {"In42–O117": 2.67, "In45–O194": 2.93, "O116–Al127": 3.43, "Al121–O188": 3.53, "Al128–O204": 2.72, "Al133–O196": 3.1, "Al133–O221": 3.08, "Al148–O165": 2.33, "Al156–O180": 3.6, "Al161–O230": 2.52, "Al164–O203": 2.8}, "atoms_with_a_hole": [{"atom": "In45", "which": "2.0 Å from the defect's centre", "place": "1.3 Å into the bixbyite In₂O₃ from interface 1", "bonds_angstrom": {"O104": 2.108, "O190": 2.235, "O86": 2.296, "O97": 2.363, "In47": 3.047}, "iao_charge": 0.84, "In 3d shift, eV": {"HSE06": -0.34, "r²SCAN": -0.29, "PBEsol": -0.2}, "parts_of_PBEsol's_shift_eV": {"initial_state": 0.37, "final_state": -0.57}, "change_eV": {"HSE06": -0.61, "r²SCAN": -0.57, "PBEsol": -0.46}, "parts_of_PBEsol's_change_eV": {"initial_state": 0.22, "final_state": -0.68}}, {"atom": "Al130", "which": "1.8 Å from the defect's centre", "place": "0.9 Å into the amorphous Al₂O₃ from interface 1", "bonds_angstrom": {"O190": 1.76, "O176": 1.762, "O113": 1.775, "O219": 1.843}, "iao_charge": 1.32, "Al 2p shift, eV": {"HSE06": -0.18, "r²SCAN": -0.18, "PBEsol": -0.13}, "parts_of_PBEsol's_shift_eV": {"initial_state": 0.1, "final_state": -0.23}, "change_eV": {"HSE06": 0.06, "r²SCAN": 0.08, "PBEsol": 0.12}, "parts_of_PBEsol's_change_eV": {"initial_state": 0.24, "final_state": -0.12}}, {"atom": "O194", "which": "3.5 Å from the defect's centre", "place": "0.1 Å into the amorphous Al₂O₃ from interface 1", "bonds_angstrom": {"Al127": 1.79, "Al121": 1.791, "In42": 2.058}, "bond_angles_degrees": [93, 103, 138], "iao_charge": -0.89, "O 1s shift, eV": {"HSE06": 0.8, "r²SCAN": 0.83, "PBEsol": 0.8}, "parts_of_PBEsol's_shift_eV": {"initial_state": -0.03, "final_state": 0.83}, "change_eV": {"HSE06": 0.87, "r²SCAN": 0.88, "PBEsol": 0.84}, "parts_of_PBEsol's_change_eV": {"initial_state": 0.57, "final_state": 0.27}}, {"atom": "O190", "which": "2.0 Å from the defect's centre", "place": "0.2 Å into the amorphous Al₂O₃ from interface 1", "bonds_angstrom": {"Al130": 1.76, "Al151": 1.774, "In45": 2.235}, "bond_angles_degrees": [112, 114, 130], "iao_charge": -0.89, "O 1s shift, eV": {"HSE06": 0.26, "r²SCAN": 0.34, "PBEsol": 0.34}, "parts_of_PBEsol's_shift_eV": {"initial_state": -0.38, "final_state": 0.72}, "change_eV": {"HSE06": -0.13, "r²SCAN": -0.1, "PBEsol": -0.04}, "parts_of_PBEsol's_change_eV": {"initial_state": 0.32, "final_state": -0.36}}], "near_atoms_angstrom": {"Al130": [0.92, -1.36, 0.83], "In47": [0.7, 1.63, -0.92], "O190": [-0.61, -1.92, 0.17], "In45": [-1.41, -0.52, -1.38], "O219": [2.0, 0.09, 0.48], "O188": [-1.49, 0.17, 2.06], "Al127": [-1.89, 1.58, 1.14], "O216": [-0.88, 2.69, 0.26], "O104": [-0.2, -1.81, -2.54], "O176": [0.86, -1.53, 2.59], "O116": [1.27, 1.44, 2.48], "O98": [2.03, 0.62, -2.4], "O113": [2.02, -2.52, 0.07], "O194": [-3.28, 1.19, 0.08], "In43": [3.22, -0.75, -1.21], "Al151": [-1.83, -3.0, 0.87], "Al153": [1.37, -0.07, 3.46]}, "PBEsol's initial-state changes of the near atoms' lines, with no hole, eV": {"Al130 2p": 0.24, "In47 3d": 0.36, "O190 1s": 0.32, "In45 3d": 0.22, "O219 1s": 0.94, "O188 1s": -1.14, "Al127 2p": -0.26, "O216 1s": 0.3, "O104 1s": 0.04, "O176 1s": -0.16, "O116 1s": -0.42, "O98 1s": 0.17, "O113 1s": -0.2, "O194 1s": 0.57, "In43 3d": 0.22, "Al151 2p": 0.34, "Al153 2p": -0.34}}], "agreement_of_the_functionals_on_the_changes": {"margin": 0.1, "all methods": {"on_each_atom's_sign": {"agree": 5, "disagree": 0, "too_close_to_tell": 2}, "on_each_pair's_order": {"agree": 21, "disagree": 0}}, "r²SCAN against HSE06": {"on_each_atom's_sign": {"agree": 5, "disagree": 0, "too_close_to_tell": 2}, "on_each_pair's_order": {"agree": 21, "disagree": 0}, "mean_difference": -0.0114, "mean_absolute_difference_as_percent_of_the_mean_size": 5.1, "mean_absolute_difference_in_changes_between_atoms_as_percent_of_their_mean_size": 5.4}, "PBEsol against HSE06": {"on_each_atom's_sign": {"agree": 3, "disagree": 0, "too_close_to_tell": 2}, "on_each_pair's_order": {"agree": 10, "disagree": 0}, "mean_difference": 0.034, "mean_absolute_difference_as_percent_of_the_mean_size": 19.7, "mean_absolute_difference_in_changes_between_atoms_as_percent_of_their_mean_size": 17.2}}, "median minutes for one hole on 32 CPUs, with each functional starting from the last one's orbitals": {"PBEsol": 3.0, "r²SCAN": 3.4, "HSE06": 20.4}, "run_times": ["single points of the ground state in VASP, in PBEsol, then r²SCAN, then HSE06, 3 runs (229 to 230 atoms): 1,064 to 5,975 s each on 32 vCPUs (AMD EPYC, Intel Xeon).", "single points with a core hole in VASP, in PBEsol, then r²SCAN, then HSE06, 24 runs (229 to 230 atoms): 905 to 4,681 s each on 32 vCPUs (AMD EPYC, Intel Xeon)."]}